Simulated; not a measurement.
{"title": "NF₃ breaking its N–F bond, on bare Si(100), with buckled dimers (p(2×2))", "sort": "an etchant's dissociation", "process": "chemical etching, by neutral molecules or atoms in a vacuum, with no ions, light or solvent", "equation": "the surface + NF₃(g) → F (on 1 Si) + NF₂ (on 1 Si)", "notation": "A star marks an atom that is bound to the rest of the solid, a dot a dangling bond, and (g) one molecule or atom in the gas.", "surface": "bare Si(100), with buckled dimers (p(2×2)).", "molecules": ["NF₃, nitrogen trifluoride"], "series": [{"series": "A molecule breaks one of its bonds on a bare surface (the surface: bare Si(100), with buckled dimers (p(2×2)))", "what_changes": "the etchant", "here": "NF₃"}, {"series": "A molecule breaks one of its bonds on a bare surface (the etchant: NF₃)", "what_changes": "the surface and its site", "here": "bare Si(100), with buckled dimers (p(2×2))"}], "method": {"slab": "The slab was cut from the bulk crystal, with 7 atomic layers and an H-capped back. The lowest 2 layers and their H are held. For this record DFT relaxed all but the 32 held atoms of the slab's 72 (Si₅₆H₁₆), in a periodic cell of 10.87 by 10.87 Å at 90° (1.18 nm²) that is 25 Å high.", "dft": "Plane-wave PAW DFT, with a cutoff of 570 eV (around which the plane waves fade out), a 2×2 mesh of k-points shifted from Γ by 0.5 and 0.5 of a step, Gaussian smearing of 0.01 eV and a dipole correction. Each gas is one molecule in a box, at the same cutoff. Structures were converged on r²SCAN+rVV10's own forces, to 0.03 eV/Å unless a doubt says otherwise, by our optimiser, in which a learned potential only chooses the next point. Each energy is then a single point with a search for lower electronic states, magnetic ones included. The values in HSE06-D3(BJ), rev-vdW-DF2 and RPBE are such single points on r²SCAN+rVV10's structures, and not those methods' own minima or saddles. RPBE has no dispersion term, so can put a state that dispersion binds, as it does a large adsorbed molecule, far too high.", "search": "Paths were searched with the potential PET-MAD (PET-MAD-S 1.6, learned from r²SCAN without spin), with D3(BJ) added. From 8 choices of reacting atoms it relaxed 107 poses with the bonds half made, tried to climb from 16 of them to saddles, and drove the bonds from 10 other starts, and found 10 paths, repeats included. The choices were of these sorts: with only F drawn to Si; with F drawn to Si and N to Si. 6 of the lowest paths were then tried in DFT. The record gives one that runs downhill from the gas if there is one, and otherwise the lowest, preferring those without side reactions. Each saddle has a negative curvature in DFT, and was followed down on both sides. A lower path, or another reaction altogether, may exist. Any barrier between the gas and the path's start wasn't searched for in DFT. Beside those counts, a second search from 40 new starts, with another learned potential, offered DFT no further path. The lowest product was sought from poses of the whole gas, and then by 660 relaxations in another learned potential, with the fragments set down at random sites or as in like cases' products. DFT relaxed 4 of the forms that those searches gave. The times that are listed leave out those searches' runs on the potentials.", "zero_point_terms": "They are harmonic, from the vibrations of 11 atoms at and around the reacting bonds, with all the others held.", "warnings": "The optimiser's points go through the program's interface for dynamics, which can warn of a trajectory's energy whenever the search jumps to an unrelated structure. A real change of electronic state at a given structure shows against its single point, and is then listed as a doubt."}, "known_errors": ["This sort of step hasn't been checked against measurements. Where 17 saddles from the same search were set against experiments, mostly for small molecules on silicon and metals, r²SCAN+rVV10's energy from the gas was off by 0.38 eV on average (70% of their mean size), and too low in 16.", "In a random 44 steps with a whole barrier, a harder search from another seed moved that by a mean 0.04 eV (3%), and lowered no highest saddle by over 0.05 eV, but in two it found only a barrier 0.3 or 0.5 eV (5 or 48%) higher. Of eight with a partial or stray path, it lowered one by 1.05 eV (75% of those barriers' mean). Of 11 with no barrier, it gave a saddle in one. ", "Energies are electronic ones, extrapolated to no smearing, with no zero-point, thermal or entropy terms and no spin–orbit coupling. They hold for this slab and coverage, and the slab's size wasn't varied for this case.", "The usual search tries only some starts, at nearby pairs of sites, so for a dissociation it can miss a much easier route, such as an attack from another side or by a farther atom."], "doubts": ["The p(2×2) buckling stands in for the real face's closely related c(4×2).", "Some of these results are doubtful; see the notes after them."], "reacting_bonds": {"mechanism_searched": "One N–F bond parts. The halves were drawn towards open atoms of the surface, but are free to end anywhere, or to part further.", "site_and_mechanism": "with F drawn to Si and N to Si", "bonds_to_break": ["F74–N73"], "pairs_that_the_search_drew_together": ["Si49–F74", "Si52–N73"]}, "outcome": "One saddle was found on the path. The lowest product found with no other bond of the gas parted is another form of F (on 1 Si) + NF₂ (on 1 Si).", "values": [{"quantity": "barrier", "definition": "The energy of the saddle less that of the path's start.", "eV": {"r²SCAN+rVV10": 0.13, "HSE06-D3(BJ)": 0.36, "rev-vdW-DF2": 0.01, "RPBE": 0.11}, "agreement": "The slab's 3 methods with dispersion span 0.35 eV, or 269% of r²SCAN+rVV10's value.", "zero_point_term_to_add_eV": {"r²SCAN+rVV10": -0.04}}, {"quantity": "saddle's energy from the gas", "definition": "The energy of the saddle less that of the reactants apart. It's negative where the saddle lies below the gas's level.", "eV": {"r²SCAN+rVV10": -0.17, "HSE06-D3(BJ)": 0.17, "rev-vdW-DF2": -0.19, "RPBE": 0.38}, "agreement": "The slab's 3 methods with dispersion disagree on the sign, and span 0.36 eV, or 212% of r²SCAN+rVV10's value. RPBE, without dispersion, has the opposite sign to r²SCAN+rVV10.", "zero_point_term_to_add_eV": {"r²SCAN+rVV10": -0.01}}, {"quantity": "reverse barrier", "definition": "The energy of the saddle less that of the path's end.", "eV": {"r²SCAN+rVV10": 4.58, "HSE06-D3(BJ)": 4.71, "rev-vdW-DF2": 4.28, "RPBE": 4.3}, "agreement": "The slab's 3 methods with dispersion span 0.43 eV, or 9% of r²SCAN+rVV10's value.", "zero_point_term_to_add_eV": {"r²SCAN+rVV10": -0.04}}, {"quantity": "largest rise", "definition": "Each method's own largest rise from one state to a later one, between the reactants and the products, among the states that it calculated. In r²SCAN+rVV10 it's from the path's start to the saddle.", "eV": {"r²SCAN+rVV10": 0.13, "HSE06-D3(BJ)": 0.36, "rev-vdW-DF2": 0.01, "RPBE": 0.38}, "agreement": "The slab's 3 methods with dispersion span 0.35 eV, or 269% of r²SCAN+rVV10's value.", "zero_point_term_to_add_eV": {"r²SCAN+rVV10": -0.04}}, {"quantity": "adsorption energy", "definition": "The energy of the path's start less that of the reactants apart. It's negative where the gas binds, before it reacts. Only places near the reacting sites were searched.", "eV": {"r²SCAN+rVV10": -0.3, "HSE06-D3(BJ)": -0.19, "rev-vdW-DF2": -0.2, "RPBE": 0.27}, "agreement": "The slab's 3 methods with dispersion agree on the sign, and span 0.11 eV, or 37% of r²SCAN+rVV10's value. RPBE, without dispersion, has the opposite sign to r²SCAN+rVV10.", "zero_point_term_to_add_eV": {"r²SCAN+rVV10": 0.03}}, {"quantity": "reaction energy", "definition": "The energy of the path's end less that of the reactants apart. It's negative where the step releases energy. The product is the minimum in which this path ends, and may not be the lowest.", "eV": {"r²SCAN+rVV10": -4.75, "HSE06-D3(BJ)": -4.54, "rev-vdW-DF2": -4.47, "RPBE": -3.92}, "agreement": "The slab's 3 methods with dispersion agree on the sign, and span 0.28 eV, or 6% of r²SCAN+rVV10's value. RPBE, without dispersion, has the same sign as r²SCAN+rVV10.", "zero_point_term_to_add_eV": {"r²SCAN+rVV10": 0.03}}, {"quantity": "reaction energy to the lowest product found", "definition": "The energy of the same bond's splitting, to the lowest product of a separate search over sites and conformers, which a learned potential proposed and DFT relaxed. No path to that product was calculated. This case's series take this value. In it N73 is bonded to F76, F75 and Si52; F74 is bonded to Si49.", "eV": {"r²SCAN+rVV10": -5.1, "HSE06-D3(BJ)": -4.93, "rev-vdW-DF2": -4.78, "RPBE": -4.25}, "agreement": "The slab's 3 methods with dispersion agree on the sign, and span 0.32 eV, or 6% of r²SCAN+rVV10's value. RPBE, without dispersion, has the same sign as r²SCAN+rVV10."}], "rate_constants": {"about": "log₁₀ of rates in s⁻¹ over one saddle at one site, by harmonic transition-state theory. Each takes its method's energies, and r²SCAN+rVV10's quantum vibrations of the atoms that the zero-point terms cover, with those under 50 cm⁻¹ raised to that. The spread is that of the methods with dispersion. It isn't the whole error, since tunnelling, other paths, anharmonic motion and the other atoms' entropy are left out. None is given where a barrier is too low for the theory, or from a molecule that the method binds by under 3kT. They haven't been checked against measurements, and aren't rates of growth or etching.", "tables": [{"of": "From the gas over the saddle. It's for a free site and an ideal gas at 1 Torr, and holds while adsorbed molecules mostly desorb again. None is given where they would mostly fill the site.", "rates": [{"celsius": 25, "log10_per_second": {"r²SCAN+rVV10": 3.9, "HSE06-D3(BJ)": -1.9, "rev-vdW-DF2": 4.3, "RPBE": -5.4}, "spread_in_decades": 6.2}, {"celsius": 250, "log10_per_second": {"r²SCAN+rVV10": 3.0, "HSE06-D3(BJ)": -0.3, "rev-vdW-DF2": 3.2, "RPBE": -2.3}, "spread_in_decades": 3.5}, {"celsius": 600, "log10_per_second": {"r²SCAN+rVV10": 2.7, "HSE06-D3(BJ)": 0.8, "rev-vdW-DF2": 2.9, "RPBE": -0.4}, "spread_in_decades": 2.1}]}, {"of": "From the path's start over the saddle. The molecule can desorb instead, so this doesn't rank gases by how readily they react.", "rates": [{"celsius": 25, "log10_per_second": {"r²SCAN+rVV10": 10.8, "HSE06-D3(BJ)": 6.9, "rev-vdW-DF2": null, "RPBE": null}}, {"celsius": 250, "log10_per_second": {"r²SCAN+rVV10": 11.6, "HSE06-D3(BJ)": 9.3, "rev-vdW-DF2": null, "RPBE": null}}, {"celsius": 600, "log10_per_second": {"r²SCAN+rVV10": 12.0, "HSE06-D3(BJ)": null, "rev-vdW-DF2": null, "RPBE": null}}]}, {"of": "Backwards from the path's end over the saddle.", "rates": [{"celsius": 25, "log10_per_second": {"r²SCAN+rVV10": -64.3, "HSE06-D3(BJ)": -66.6, "rev-vdW-DF2": -59.2, "RPBE": -59.6}, "spread_in_decades": 7.4}, {"celsius": 250, "log10_per_second": {"r²SCAN+rVV10": -31.1, "HSE06-D3(BJ)": -32.4, "rev-vdW-DF2": -28.2, "RPBE": -28.5}, "spread_in_decades": 4.2}, {"celsius": 600, "log10_per_second": {"r²SCAN+rVV10": -13.5, "HSE06-D3(BJ)": -14.3, "rev-vdW-DF2": -11.7, "RPBE": -11.9}, "spread_in_decades": 2.6}]}]}, "notes": ["In the potential, 1 of the 10 paths that were found reached the product with no saddle.", "HSE06-D3(BJ)'s values are less sure, since the program warned of the surface before the step, the path's start, the saddle and the path's end (dispersion reference change)."], "states": {"about": "All of these are r²SCAN+rVV10's, unless a key names another method. An atom's number is its place in the cell, and a bonded neighbour is any atom within about 1.3 times the sum of the covalent radii, which at a saddle can be a mere contact. Energies count from the surface before the step, with any arriving gas far away. An imaginary wavenumber is from DFT's curvature along a direction that the optimiser's model gave, so its size is a lower limit. Bader's charges are left out where their basins were doubtful, and on a slab with covalent bonds between like atoms, where their signs can mislead. Löwdin's are on another scale, and are too positive by the electrons that their orbitals miss, as their mean shows. A slab's gap and edges are those of the whole thin slab at its k-points, surface states and underside included, so they aren't the material's own. Those points omit Γ, so they can overstate even the slab's gap, and serve only to compare states. Where a molecule has no bound empty level, its LUMO is a state of its box. The dipole is the whole cell's, and is positive where its positive end is on top.", "in_order": [{"state": "the surface before the step", "is": "a minimum", "bonded_neighbours_Å": {"Si49": "Si41 2.33, Si48 2.33, Si52 2.34", "Si52": "Si49 2.34, Si43 2.38, Si44 2.39"}, "loewdin_charges_e": {"Si49": 0.24, "Si52": -0.12, "mean of all atoms": 0.04}, "gap_eV": {"r²SCAN+rVV10": 0.45, "HSE06-D3(BJ)": 0.81}, "band_edges_from_the_vacuum_eV": {"r²SCAN+rVV10": {"highest_filled": -5.35, "lowest_empty": -4.9}, "HSE06-D3(BJ)": {"highest_filled": -5.51, "lowest_empty": -4.7}}, "dipole_e_Å": -0.23}, {"state": "the arriving gas", "is": "a molecule of NF₃", "lengths_Å": {"F74–N73": 1.38}, "bonded_neighbours_Å": {"N73": "F75 1.38, F76 1.38, F74 1.38", "F74": "N73 1.38"}, "loewdin_charges_e": {"N73": 0.61, "F74": -0.14, "mean of all atoms": 0.04}, "homo_lumo_gap_eV": {"r²SCAN+rVV10": 8.08, "HSE06-D3(BJ)": 9.71}}, {"state": "the path's start", "is": "a minimum", "energy_eV": -0.3, "lengths_Å": {"F74–N73": 1.37, "Si49–F74": 3.07, "Si52–N73": 3.53}, "bonded_neighbours_Å": {"Si49": "N73 2.25, Si48 2.35, Si41 2.35, Si52 2.38", "Si52": "Si49 2.38, Si44 2.39, Si43 2.39", "N73": "F76 1.37, F75 1.37, F74 1.37, Si49 2.25", "F74": "N73 1.37"}, "loewdin_charges_e": {"Si49": 0.27, "Si52": -0.17, "N73": 0.65, "F74": -0.11, "mean of all atoms": 0.04}, "gap_eV": {"r²SCAN+rVV10": 0.54, "HSE06-D3(BJ)": 0.91}, "dipole_e_Å": -0.03, "other_bonds_since_the_reactants": "Si49–N73 formed"}, {"state": "the saddle", "is": "a saddle", "energy_eV": -0.17, "lengths_Å": {"F74–N73": 1.55, "Si49–F74": 3.05, "Si52–N73": 3.62}, "imaginary_wavenumber_per_cm": 420, "bonded_neighbours_Å": {"Si49": "N73 2.10, Si48 2.35, Si41 2.35, Si52 2.41", "Si52": "Si43 2.40, Si44 2.40, Si49 2.41", "N73": "F76 1.35, F75 1.35, F74 1.55, Si49 2.10", "F74": "N73 1.55"}, "loewdin_charges_e": {"Si49": 0.3, "Si52": -0.17, "N73": 0.57, "F74": -0.23, "mean of all atoms": 0.04}, "gap_eV": {"r²SCAN+rVV10": 0.53, "HSE06-D3(BJ)": 0.88}, "dipole_e_Å": -0.08}, {"state": "the path's end", "is": "a minimum", "energy_eV": -4.75, "lengths_Å": {"F74–N73": 4.07, "Si49–F74": 5.28, "Si52–N73": 3.57}, "bonded_neighbours_Å": {"Si49": "N73 1.85, Si48 2.36, Si41 2.36, Si52 2.44", "Si52": "Si43 2.38, Si44 2.38, Si49 2.44", "N73": "F76 1.42, F75 1.42, Si49 1.85", "F74": "Si54 1.60"}, "loewdin_charges_e": {"Si49": 0.43, "Si52": -0.13, "N73": 0.08, "F74": -0.46, "mean of all atoms": 0.04}, "gap_eV": {"r²SCAN+rVV10": 0.26, "HSE06-D3(BJ)": 0.58}, "dipole_e_Å": -0.58, "other_bonds_since_the_reactants": "Si49–N73 and Si54–F74 formed"}]}, "structures": {"about": "Positions in Å of the reacting groups and the atoms that hold them, with the vacuum along +z. The minima and saddles are r²SCAN+rVV10's. The slab is periodic in its plane, so two bonded atoms may be printed a cell apart.", "the path's start": "Si41 4.23 6.78 13.74; Si43 4.08 1.52 13.76; Si44 6.63 4.07 13.77; Si48 1.37 3.92 13.74; Si49 3.39 4.76 14.60; Si52 5.01 3.15 15.26; Si54 -0.46 8.61 15.21; N73 2.69 5.44 16.63; F74 1.71 6.39 16.57; F75 2.15 4.47 17.42; F76 3.64 6.01 17.42", "the saddle": "Si41 4.23 6.78 13.72; Si43 4.08 1.54 13.78; Si44 6.61 4.07 13.78; Si48 1.37 3.92 13.72; Si49 3.34 4.82 14.64; Si52 4.98 3.18 15.30; Si54 -0.42 8.57 15.16; N73 2.54 5.62 16.41; F74 1.46 6.70 16.14; F75 1.88 4.76 17.23; F76 3.39 6.27 17.23", "the path's end": "Si41 4.20 6.73 13.76; Si43 4.10 1.54 13.79; Si44 6.61 4.06 13.79; Si48 1.43 3.96 13.76; Si49 3.30 4.86 14.89; Si52 5.00 3.16 15.29; Si54 -0.52 8.68 14.90; N73 2.61 5.54 16.47; F74 -0.26 8.42 16.46; F75 2.17 4.42 17.22; F76 3.74 5.98 17.22"}, "notes_on_the_results": {"doubts": ["The program warned of the lowest product in HSE06-D3(BJ) (dispersion reference change)."]}, "run_times": ["search for the step's paths with the learned potential PET-MAD and D3(BJ) (76 atoms): 1,210 s on 16 vCPUs (AMD EPYC).", "starts for a second search with the learned potential PET-MAD and D3(BJ) (76 atoms): 188 s on 8 vCPUs (Intel Xeon).", "searches for saddles and their ends with a learned potential, and not DFT (76 atoms): 118 s on one shared H100.", "r²SCAN+rVV10 relaxation, with the learned potential PET-MAD choosing the steps, 8 runs (72 to 76 atoms): 33 to 189 s each on 16 vCPUs (AMD EPYC, AMD EPYC 9755, Intel Xeon 6975P-C).", "r²SCAN+rVV10 single point, with a search for lower electronic states, 11 runs (72 to 76 atoms): 64 to 201 s each on 16 vCPUs (AMD EPYC, AMD EPYC 9755, Intel Xeon, Intel Xeon 6975P-C).", "r²SCAN+rVV10 relaxation of a molecule in the DFT code, with the learned potential PET-MAD choosing the steps (4 atoms): 17 s on 8 vCPUs (AMD EPYC).", "r²SCAN+rVV10 single point of a molecule in the DFT code, with a search for lower electronic states (4 atoms): 14 s on 8 vCPUs (AMD EPYC).", "r²SCAN+rVV10 search for saddles and their ends in the DFT code, with the learned potential PET-MAD choosing the steps (76 atoms): 1,712 s on 16 vCPUs (Intel Xeon 6975P-C).", "rev-vdW-DF2 single point, with a search for lower electronic states, 2 runs (72 to 76 atoms): 60 to 96 s each on 16 vCPUs (AMD EPYC, Intel Xeon 6975P-C).", "RPBE single point, with a search for lower electronic states, 2 runs (72 to 76 atoms): 53 to 92 s each on 16 vCPUs (AMD EPYC, AMD EPYC 9755).", "HSE06-D3(BJ) single point, with a search for lower electronic states (76 atoms): 16 s on one H100.", "rev-vdW-DF2 single point of a molecule in the DFT code, with a search for lower electronic states (4 atoms): 11 s on 8 vCPUs (AMD EPYC).", "RPBE single point of a molecule in the DFT code, with a search for lower electronic states (4 atoms): 6 s on 8 vCPUs (AMD EPYC).", "HSE06-D3(BJ) single point of a molecule in the DFT code, with a search for lower electronic states (4 atoms): 12 s on 8 vCPUs (AMD EPYC).", "HSE06-D3(BJ) single point, with a search for lower electronic states (72 atoms): 15 s on one H200.", "rev-vdW-DF2 single points on 3 structures in the DFT code, with a search for lower electronic states (76 atoms): 332 s on 16 vCPUs (Intel Xeon).", "RPBE single points on 3 structures in the DFT code, with a search for lower electronic states (76 atoms): 432 s on 16 vCPUs (Intel Xeon).", "HSE06-D3(BJ) single points on 3 structures in the DFT code, with a search for lower electronic states (76 atoms): 879 s on 16 vCPUs (AMD EPYC).", "r²SCAN+rVV10 force constants by finite differences in the DFT code, 4 runs (72 to 76 atoms): 426 to 1,010 s each on 16 vCPUs (AMD EPYC 9755, Intel Xeon 6975P-C).", "r²SCAN+rVV10 force constants by finite differences in the DFT code (4 atoms): 47 s on 8 vCPUs (AMD EPYC)."]}